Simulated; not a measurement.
{"formula": "SrNi4Sn6", "space_group": "I-42m", "property": "Mössbauer parameters", "of": {"nucleus": "119Sn"}, "method": {"name": "r²SCAN", "program": "dft", "known_error": "In our tests its isomer shifts missed 27 measured ones by 0.12 mm/s on average, and its splittings were typically a quarter off, and too large for tin(II)."}, "notes": ["The parameters are for atoms at rest. Velocities are for the γ ray of 23.87 keV. The splitting has the sign of eQVzz, for the excited level's tabulated quadrupole moment Q of −132 mb (Stone, IAEA, INDC(NDS)-0833, 2021). A site's number counts its element's sites in the structure's order.", "The isomer shift is against CaSnO₃ or SnO₂, from the density at the nucleus by a straight line that is fitted to the measured shifts of 27 sites. How well it ranks similar crystals hasn't been tested.", "Spin–orbit coupling is left out, which can move the gradients at and beside Sn. In our tests it moved some heavy elements' by next to nothing, and Bi's in Bi₂Se₃ by over half."], "values": {"sites": {"Sn1": {"isomer_shift_mm_per_s": 1.89, "quadrupole_splitting_mm_per_s": -1.06, "Vzz_1e21_V_per_m2": 12.4, "asymmetry": 0.45, "Vzz_axis": "along c"}, "Sn2": {"isomer_shift_mm_per_s": 2.1, "quadrupole_splitting_mm_per_s": 1.63, "Vzz_1e21_V_per_m2": -19.0, "asymmetry": 0.45, "Vzz_axis": "towards a neighbouring Ni"}}, "mean_isomer_shift_mm_per_s": 2.03}, "structure": {"cell": {"a": 6.819, "c": 9.433}, "sites": [["Sr", "2a", 0, 0, 0], ["Ni", "8i", 0.161, 0.161, 0.416], ["Sn", "4c", 0, 0.5, 0], ["Sn", "8i", 0.1886, 0.1886, 0.699]], "relaxed_in": "r²SCAN", "starting_structure": "a calculated one from the Open Quantum Materials Database"}, "ground_state": {"method": "r²SCAN", "program": "dft", "energy_above_hull_meV_per_atom": 95, "magnetic_order": "none"}, "notes_on_the_results": {"notes": ["By Löwdin's projections, Sn1's valence shell holds 1.41 s and 2.80 p electrons, of which the p orbital along the axis of Vzz holds 0.82 electrons, and the two across it 0.99 each on average; Sn2's valence shell holds 1.49 s and 2.70 p electrons, of which the p orbital along the axis of Vzz holds 1.05 electrons, and the two across it 0.83 each on average. These counts move charge from anions to cations, so they compare only between sites with like neighbours, and to about 0.03 electron. In our tests such counts followed large changes of a gradient, but not always those of about 10%. In a few test crystals an s electron was worth about +3.6 mm/s of shift, and a p electron −0.4."]}, "run_times": {"this_property": ["r²SCAN single point with electric field gradients (11 atoms, 10×10×10 k-mesh): 17 s on 16 vCPUs (AMD EPYC).", "r²SCAN single point with electric field gradients (11 atoms, 432 k-points): 47 s on 4 vCPUs (Intel Xeon).", "r²SCAN single point (11 atoms, 432 k-points): 70 s on 4 vCPUs (Intel Xeon).", "Together these used 12 vCPU-minutes."]}}